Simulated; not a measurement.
{"formula": "Hf3SnC2", "space_group": "P6_3/mmc", "property": "plasma frequency and Fermi velocity", "method": {"name": "r²SCAN", "program": "The DFT code and BoltzTraP2 26.3.1", "known_error": "In our tests on 28 metals, its plasma frequencies missed the measured ones by 13% in the median and were mostly too high, most of all in the magnets Fe and FeSn, at 1.7 and 2.6 times the measured."}, "notes": ["BoltzTraP2 interpolated the bands from 4376 irreducible k-points. The sums over the Fermi surface are at 300 K, without spin–orbit coupling. The plasma frequency is Drude's, unscreened. All electrons are taken to have one mean free path λ, which isn't calculated. Correlations that make electrons heavier are left out."], "values": {"plasma_frequency_eV": 4.67, "rms_fermi_velocity_1e5_m_per_s": 7.03, "resistivity_times_mean_free_path_1e-16_ohm_m2": 17.5, "lowest_plasma_frequency_eV": 4.08, "highest_plasma_frequency_eV": 4.94, "resistivity_times_mean_free_path_along_best_axis_1e-16_ohm_m2": 16.5, "resistivity_times_mean_free_path_along_worst_axis_1e-16_ohm_m2": 19.9}, "structure": {"cell": {"a": 3.325, "c": 19.699}, "sites": [["Hf", "2a", 0, 0, 0], ["Hf", "4f", "1/3", "2/3", 0.1282], ["Sn", "2b", 0, 0, 0.25], ["C", "4f", "1/3", "2/3", 0.5697]], "relaxed_in": "r²SCAN", "starting_structure": "a calculated one from the Open Quantum Materials Database"}, "ground_state": {"method": "r²SCAN", "program": "dft", "energy_above_hull_meV_per_atom": 0, "magnetic_order": "none"}, "notes_on_the_results": {"notes": ["The plasma frequency is 4.94 eV in the ab plane and 4.08 along c, with a root mean square of 4.67. On their own k-mesh, these sums have 0.27 states per eV and atom at the Fermi level.", "The resistivity times λ is 16.5 × 10⁻¹⁶ Ω m² in the ab plane and 19.9 along c, with a harmonic mean of 17.5."]}, "run_times": {"this_property": ["r²SCAN single point with band energies (12 atoms, 288 k-points, bands at 48 k-points): 33 s on 4 vCPUs (AMD EPYC).", "r²SCAN single point with band energies, 12 runs (12 atoms, 288 k-points): from 14 s (bands at 132 k-points) to 56 s (bands at 1,680 k-points) on 16 vCPUs (AMD EPYC), summing to 6.5 min.", "BoltzTraP2, band interpolation and Boltzmann transport, 5 runs (12 atoms): from 10 s (8 bands, 588 irreducible k-points) to 27 s (8 bands, 1,680 irreducible k-points) on 4 vCPUs (AMD EPYC), summing to 72 s.", "BoltzTraP2, band interpolation and Boltzmann transport (12 atoms, 8 bands, 4,376 irreducible k-points): 2.4 min on 32 vCPUs (AMD EPYC).", "Together these used 3.1 vCPU-hours."]}}